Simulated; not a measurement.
{"formula": "TbCu3Fe4O12", "space_group": "Im-3", "property": "lattice thermal conductivity", "of": {"temperature_K": 600}, "method": {"name": "the phonons' Boltzmann equation with three-phonon, four-phonon and isotope scattering but none by spins, and wave-like tunnelling between branches, on forces from r²SCAN+U", "program": "Our DFT code, phono3py 4.13 and FourPhonon 1.3, with our own scripts for the force constants and the isotopes' scattering", "known_error": "In our test of r²SCAN near 300 K on 7 crystals with such strongly damped phonons, it was typically a factor of 1.4 from the measured value, and mostly too low. None of those was a metal or a magnet, or held hydrogen. Our tests used an earlier version of our scripts."}, "notes": ["The conductivity is a mean over directions, for the perfect lattice as it is at 0 K, whether or not that survives to this temperature.", "The force constants were fitted to the forces in 26 randomly displaced supercells, with Born charges found by perturbation theory in our DFT code with PBEsol+U, on the crystal as relaxed in that, with a U of 3.5 eV on Fe.", "The forces are those of the antiferromagnetic state that was calculated, at 0 K. Heat that the spins carry is left out, and so is their scattering of phonons. That scattering would lower the lattice's part, above all where the spins are disordered. In our test at 300 K, MnF₂, MnO and MnTe, and NiO and Fe₂O₃ with a U, came out at 0.7 to 1.4 times their measured conductivities, but Cr₂O₃ at 3.4 times.", "The strongest bonds set the cubic forces' share, which says little of a loosely held atom.", "The carriers' medians are weighted by the heat that each mode carries, and that of the free path needn't be the product of the other two. These medians follow whichever modes still carry the heat, so more scattering can raise them.", "Branches are counted from the lowest at each wavevector.", "The phonons' mesh has 343 wavevectors, and a listed mode's share of the heat is that of all its equivalent wavevectors together. The modes nearest Γ also stand for the longer waves that the mesh misses, so their shares, and those of the lowest frequencies, depend on the mesh.", "Tunnelling between branches is in the conductivity, and is left out of the shares of the heat and of the medians.", "The 4f levels of Tb, which scatter phonons and hold heat in a real crystal, are left out.", "The heat capacity and the diffusivity too are the vibrations' alone.", "Wavevectors q are in the reciprocal axes of the conventional cell.", "Our tests of these vibrations against measurement had no crystal with a partly filled 4f shell in the core.", "The remaining notes are on the crystal's structure and ground state.", "The measured crystal that matches it was made under high pressure, and may be only metastable at normal pressure.", "Tb is calculated as trivalent, with its 4f electrons held in the core, so their moment and levels are left out. Its PAW file is pslibrary's, regenerated with an added f projector that was set by agreement with VASP.", "r²SCAN binds monovalent Cu in oxides too weakly against divalent Cu and the metal, by about 0.1 eV for each Cu atom in our test against measurement. So it makes Cu₂O unstable against CuO and Cu, though the real one is stable. Tb's filled 4f level can really lie above the anions' bands, and narrow the gap greatly.", "In our tests on oxides, the gap in r²SCAN with a U missed measured ones by 0.5 eV on average, and was about as often too wide as too narrow.", "r²SCAN+U can choose the wrong magnetic order, or give one to a crystal that really has none."], "caution": "Some of these results are doubtful; see the notes after them.", "values": {"conductivity_W_per_m_K": null, "isotopically_pure_conductivity_W_per_m_K": null, "conductivity_in_100_nm_grains_W_per_m_K": 2.1, "frequency_below_which_heat_is_carried_in_100_nm_grains_cm-1": {"50%": 115, "90%": 496}, "percent_of_heat_by_the_lowest_three_branches_in_100_nm_grains": 44, "lattice_thermal_diffusivity_mm2_per_s": null, "isochoric_heat_capacity_MJ_per_m3_K": 3.85, "heat_carriers": null, "frequency_below_which_heat_is_carried_cm-1": {"50%": 64, "90%": 395}, "percent_of_heat_by_frequency_cm-1": {"0 to 100": 57, "100 to 200": 20, "200 to 300": 11, "300 to 400": 2, "400 to 500": 2, "500 to 600": 6, "over 600": 2}, "percent_of_heat_by_branch": {"1": 11, "2": 36, "3": 9, "4": 4, "5": 4, "6": 5, "7 to 60": 31}, "modes_that_carry_the_most_heat": [{"branch": 2, "at": "q = (1/7, 1/7, 0)", "equivalent_wavevectors": 12, "frequency_cm-1": 36, "speed_km_per_s": 3.8, "lifetime_ps": 24, "percent_of_heat": 27.6}, {"branch": 3, "at": "q = (1/7, 1/7, 0)", "equivalent_wavevectors": 12, "frequency_cm-1": 64, "speed_km_per_s": 5.6, "lifetime_ps": 3.4, "percent_of_heat": 8.4}, {"branch": 1, "at": "q = (1/7, 1/7, 0)", "equivalent_wavevectors": 12, "frequency_cm-1": 34, "speed_km_per_s": 3.3, "lifetime_ps": 6.4, "percent_of_heat": 5.4}, {"branch": 2, "at": "q = (2/7, 0, 0)", "equivalent_wavevectors": 6, "frequency_cm-1": 51, "speed_km_per_s": 3.6, "lifetime_ps": 9.3, "percent_of_heat": 3.9}, {"branch": 1, "at": "q = (2/7, 0, 0)", "equivalent_wavevectors": 6, "frequency_cm-1": 50, "speed_km_per_s": 3.5, "lifetime_ps": 7.8, "percent_of_heat": 3.2}, {"branch": 2, "at": "q = (2/7, 1/7, 1/7)", "equivalent_wavevectors": 24, "frequency_cm-1": 58, "speed_km_per_s": 2.9, "lifetime_ps": 2.4, "percent_of_heat": 2.4}, {"branch": 6, "at": "q = (2/7, 1/7, 1/7)", "equivalent_wavevectors": 24, "frequency_cm-1": 122, "speed_km_per_s": 6.1, "lifetime_ps": 0.52, "percent_of_heat": 2.2}, {"branch": 1, "at": "q = (2/7, 1/7, 1/7)", "equivalent_wavevectors": 24, "frequency_cm-1": 54, "speed_km_per_s": 2.3, "lifetime_ps": 1.6, "percent_of_heat": 1.0}], "heat_capacity_weighted_anharmonic_linewidth_percent_of_frequency": 5.6, "cubic_forces_at_classical_thermal_displacements_percent_of_harmonic": 20, "four_phonon_percent_of_heat_carrying_phonons_scattering": null, "tunnelling_percent_of_conductivity": null}, "structure": {"cell": {"a": 7.367}, "sites": [["Tb", "2a", 0, 0, 0], ["Cu", "6b", 0, 0.5, 0.5], ["Fe", "8c", 0.25, 0.25, 0.25], ["O", "24g", 0, 0.1649, 0.3086]], "relaxed_in": "r²SCAN+U (U = 2.5 eV on Fe)", "starting_structure": "a measured one from the Crystallography Open Database"}, "ground_state": {"method": "r²SCAN+U", "program": "our DFT code", "energy_above_hull_meV_per_atom": 19, "magnetic_order_without_4f_moments": "antiferromagnetic"}, "notes_on_the_results": {"notes": ["The isotopes' scattering is by Tamura's formula, with each atom's density of modes from our own sum over 16,666 wavevectors, in place of phono3py's widths. The Boltzmann equation's time includes two further solutions that were made as checks.", "The bulk crystal's conductivity isn't settled, since in the relaxation-time approximation it changes by 26% between a coarser mesh of phonons and this one. That goes for the figures that rest on it too, and the value in grains and the shares of the heat are only rough.", "The conductivity would be 13% higher without four-phonon scattering, and unchanged in the relaxation-time approximation.", "Our own correction for the longest sound waves, which phono3py's mesh samples poorly, gives 13% of the conductivity.", "The grains' walls are taken to scatter every phonon. The conductivity in grains includes 0.76 W/(m K) of tunnelling, which was calculated again with the walls' scattering added to the modes' widths.", "Tunnelling isn't calculated again for the mean values without four-phonon scattering and with one isotope of each element, but is held at 0.76 W/(m K).", "By the fitted force constants, the lowest optical mode at Γ is 70 cm⁻¹, with 66% of its kinetic energy on Tb, 13% on Fe and 10% on Cu; and the lowest mode of the waves that double the cell, at N, is 63 cm⁻¹, moving the atoms mostly across the wavevector, with 87% of its kinetic energy on Tb. A mode can be low because its atoms are heavy, so these shares needn't show which atom is held most loosely.", "At 600 K its phonons are strongly damped. Heat then also shifts their frequencies, which is left out, and can change the value by a third or more.", "A separate calculation of its harmonic spectrum, by frozen waves, found no imaginary mode at its own wavevectors."]}, "run_times": {"this_property": ["Drawing of randomly displaced supercells: 3 s on 4 vCPUs (AMD EPYC).", "Our DFT code, r²SCAN+U single point, 30 runs (spin-polarised): from 70 s (160 atoms, 4 k-points) to 8.0 min (200 atoms, 12 k-points) on 16 vCPUs, summing to 75 min.", "Our DFT code, PBEsol+U single point (40 atoms, 3×3×3 k-mesh, spin-polarised): 20 s on 4 vCPUs (AMD EPYC).", "Our DFT code, PBEsol+U single point, 2 runs (40 atoms, spin-polarised): 19 s (5×5×5 k-mesh) and 21 s (128 k-points) on 16 vCPUs (AMD EPYC).", "Our DFT code, PBEsol+U relaxation (40 atoms, 54 k-points, spin-polarised, 6 steps): 73 s on 16 vCPUs (AMD EPYC).", "Our DFT code, PBEsol+U single point with band energies, 2 runs (40 atoms, 5×5×5 k-mesh, spin-polarised): 19 s (bands at 9 k-points) and 33 s (bands at 37 k-points) on 16 vCPUs (AMD EPYC).", "Our DFT code, PBEsol+U DFPT permittivity and Born charges with their ground state (40 atoms, 5×5×5 k-mesh, 8×8×8 k-mesh for the field's response in a reduced basis, spin-polarised): 7.8 min on 32 vCPUs (AMD EPYC).", "phono3py and FourPhonon, phonon Boltzmann transport with three-phonon scattering and randomly sampled four-phonon processes, after a fit of force constants to given forces (20 atoms, 343 three-phonon q-points): 2.7 min on 16 vCPUs (AMD EPYC).", "Together these used 26 vCPU-hours."]}}